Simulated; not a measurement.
{"formula": "MnNiP", "space_group": "P-62m", "property": "vacancy", "of": {"defect": "Mn vacancy", "charge": 0}, "method": {"name": "r²SCAN supercell, relaxed in a fixed cell", "program": "dft", "known_error": "In 25 pure metals the vacancy's energy was 0.3 eV from the measured one on average and up to 1.1 eV off; no alloy or metallic compound was checked, and of magnetic compounds only two oxides, whose O vacancies were 0.3 and 0.9 eV too high."}, "notes": ["It is in an antiferromagnetic supercell of 108 atoms that repeats every 10.2 Å.", "In the compound the chemical potential of Mn is at most its element's, and wherever it is lower, the vacancy costs less by as much.", "The remaining notes are on the crystal's structure and ground state.", "A non-collinear magnetic order, of which none was calculated, may be lower.", "r²SCAN can give a metal moments that are too large, or that the real one lacks, and can choose the wrong order.", "r²SCAN's large moments on Mn made several metals' volumes over 5% too large in our tests."], "values": {"formation_energy_with_its_atom_put_in_its_element_eV": 0.9, "the_same_with_no_atom_moved_eV": 1.03, "element_as": "antiferromagnetic δ-Mn (space group Im-3m, lower in r²SCAN than its usual form)", "change_of_net_moment_muB": 2.9}, "structure": {"cell": {"a": 5.911, "c": 3.504}, "sites": [["Mn", "3f", 0.4011, 0, 0], ["Ni", "3g", 0.7453, 0, 0.5], ["P", "1a", 0, 0, 0], ["P", "2d", "1/3", "2/3", 0.5]], "relaxed_in": "r²SCAN", "starting_structure": "a calculated one from the Materials Project"}, "ground_state": {"method": "r²SCAN", "program": "dft", "energy_above_hull_meV_per_atom": 0, "magnetic_order": "antiferromagnetic"}, "notes_on_the_results": {"notes": ["Relaxing moves the nearest atoms: 5 P by 0.02 to 0.13 Å inwards; 6 Ni by under 0.01 Å on average.", "A learned potential (PET-OMat) gave DFT its first guess, and found no other low minimum by pushing the atoms around this vacancy."]}, "run_times": {"this_property": ["The learned potential PET-OMat, relaxations of a supercell with a vacancy (107 atoms, 1 defect position): 42 s on 16 vCPUs (AMD EPYC).", "r²SCAN relaxation in a fixed cell, 2 runs (18 k-points, spin-polarised): 2.9 min (108 atoms, 4 steps) and 6.3 min (107 atoms, 5 steps) on 16 vCPUs (Intel Xeon).", "r²SCAN single point, 3 runs (spin-polarised): from 40 s (18 atoms, 864 k-points) to 14 min (107 atoms, 144 k-points) on 16 vCPUs (Intel Xeon), summing to 17 min.", "r²SCAN single point (18 atoms, 108 k-points, spin-polarised): 30 s on 4 vCPUs (Intel Xeon).", "Together these used 7.1 vCPU-hours.", "Its runs, timed or not, include those on the perfect crystal, but not any shared ones behind its element's energy."]}}